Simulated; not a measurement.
{"formula": "Mg4Pt7Si6", "space_group": "Im-3m", "property": "relaxed structure and formation energy", "method": {"name": "r²SCAN", "program": "our DFT code", "known_error": "On alloys and other crystals with few anions or none in our tests, it missed measured formation enthalpies by 0.05 eV per atom and volumes by 1.5% on average. Its competing phases and elements may have used any of our builds. Put on one zero, their energies agreed within 0.13 meV per atom in nine of ten, but about one magnetic run in fifty ended in another state."}, "notes": ["A learned potential took the relaxation's first steps, and DFT finished it. No distortion of lower symmetry was looked for, except any that an order of spins or orbitals brings, so the crystal may be unstable against one.", "The values with spin–orbit coupling rest on a further run, with no atom moved. All the others leave it out. In our tests on six compounds, our DFT code and VASP differed by 0.01 eV per atom on average in the coupling's effect on the formation energy.", "The hull is built from a list of measured and predicted phases of these elements, in the same method. Most of those were relaxed by a learned potential and then loosely by DFT, which in a few left the potential's cell as it was.", "In our tests the cohesive energies of 22 transition metals missed by 0.4 eV per atom on average, and a compound carries its elements' errors in proportion.", "The states at the Fermi level are averaged over about 0.1 eV.", "A label such as Pt1 counts that element's sites, in the structure's order.", "The formation energy is relative to hcp Mg, fcc Pt and diamond Si.", "Our list of phases has no other structure of this formula, so none was compared."], "values": {"formation_energy_eV_per_atom": -0.824, "energy_above_hull_meV_per_atom": 0, "cohesive_energy_eV_per_atom": 5.21, "band_gap_eV": 0.0, "states_at_fermi_level_per_eV_per_atom": 0.13, "unenhanced_sommerfeld_coefficient_mJ_per_K2_per_mol_of_atoms": 0.3, "density_g_per_cm3": 10.4, "volume_Å3_per_atom": 15.32, "magnetic_order": "none", "formation_energy_with_spin_orbit_eV_per_atom": -0.806, "band_gap_with_spin_orbit_eV": 0.0, "states_at_fermi_level_with_spin_orbit_per_eV_per_atom": 0.18, "dimensions_of_bonding": 3, "is_polar": false, "nearest_neighbours_Å": {"Pt–Si": 2.48, "Mg–Pt": 2.84}, "neighbours": {"Mg": "6 Pt at 2.84 Å and 6 Si at 2.90 Å [distorted cuboctahedron]", "Pt1": "6 Si at 2.57 Å [octahedron]", "Pt2": "4 Si at 2.48 Å, 4 Mg at 2.84 Å and 4 Pt at 2.84 Å", "Si": "5 Pt (4 at 2.48 and 1 at 2.57 Å), 4 Mg at 2.90 Å and 1 Si at 2.91 Å"}, "lowest_mixture_of_other_formulas": [{"formula": "Mg4Pt4Si3", "space_group": "C2/c", "share_of_atoms": 0.647, "formation_energy_eV_per_atom": -0.844, "structure_is_by_analogy": true}, {"formula": "PtSi", "space_group": "Pnma", "share_of_atoms": 0.353, "formation_energy_eV_per_atom": -0.69, "structure_is_from": "the Materials Project"}], "energy_above_that_mixture_meV_per_atom": -34}, "structure": {"cell": {"a": 8.046}, "sites": [["Mg", "8c", 0.25, 0.25, 0.25], ["Pt", "2a", 0, 0, 0], ["Pt", "12d", 0.25, 0, 0.5], ["Si", "12e", 0.3192, 0, 0]], "relaxed_in": "r²SCAN", "before_relaxation": {"source": "a guess, made by putting other elements into another crystal's structure, and relaxing or resizing it with learned potentials", "space_group": "Im-3m", "cell": {"a": 8.048}, "sites": [["Mg", "8c", 0.25, 0.25, 0.25], ["Pt", "2a", 0, 0, 0], ["Pt", "12d", 0.25, 0, 0.5], ["Si", "12e", 0.3198, 0, 0]]}}, "notes_on_the_results": {"notes": ["The relaxed crystal is itself among the listed phases, one built by analogy with a form of Li₄Pt₇Si₆.", "No lower state came from starting with parallel spins.", "It has no gap, as the valence and conduction bands overlap, by at least 0.23 eV.", "With spin–orbit coupling it has no gap, as the valence and conduction bands overlap by at least 0.41 eV. Without it there is none, as they overlap by at least 0.23 eV. The two overlaps come from different k-points, so a change in them needn't all be the coupling's."]}, "run_times": {"relaxation_and_ground_state": ["The learned potential PET-MAD, first guess at the structure, which DFT may not use (17 atoms): 10 s on 4 vCPUs (AMD EPYC).", "Our DFT code, r²SCAN single point, 5 runs (17 atoms): from 6 s (5×5×5 k-mesh, light settings) to 14 s (32 k-points, spin-polarised) on 4 vCPUs (AMD EPYC), summing to 55 s.", "Our DFT code, r²SCAN relaxation (17 atoms, 6×6×6 k-mesh, 4 steps): 8 s on 16 vCPUs (AMD EPYC).", "Our DFT code, r²SCAN single point with band energies, 2 runs (17 atoms, 6×6×6 k-mesh): 9 s (bands at 50 k-points) and 15 s (bands at 132 k-points) on 16 vCPUs (AMD EPYC).", "Our DFT code, r²SCAN single point with band energies, 2 runs (17 atoms, 6×6×6 k-mesh): 15 s (bands at 21 k-points) and 21 s (bands at 30 k-points) on 4 vCPUs (AMD EPYC).", "Our DFT code, r²SCAN single point with density of states (17 atoms, 5×5×5 k-mesh, 10×10×10 k-mesh for the density of states): 8 s on 16 vCPUs (AMD EPYC).", "Our DFT code, r²SCAN+SOC single point with density of states (17 atoms, 5×5×5 k-mesh, 10×10×10 k-mesh for the density of states): 17 s on 16 vCPUs (AMD EPYC).", "Our DFT code, r²SCAN+SOC single point with band energies (17 atoms, 5×5×5 k-mesh, bands at 9 k-points): 11 s on 16 vCPUs (AMD EPYC).", "Together these used 25 vCPU-minutes."]}}